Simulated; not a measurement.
{"formula": "Sc2Zr2Ag", "space_group": "I4/mmm", "property": "plasma frequency and Fermi velocity", "method": {"name": "r²SCAN", "program": "The DFT code and BoltzTraP2 26.3.1", "known_error": "In our tests on 28 metals, its plasma frequencies missed the measured ones by 13% in the median and were mostly too high, most of all in the magnets Fe and FeSn, at 1.7 and 2.6 times the measured."}, "notes": ["BoltzTraP2 interpolated the bands from 1223 irreducible k-points. The sums over the Fermi surface are at 300 K, without spin–orbit coupling. The plasma frequency is Drude's, unscreened. All electrons are taken to have one mean free path λ, which isn't calculated. Correlations that make electrons heavier are left out."], "caution": "The crystal's structure or ground state is in some doubt; see the notes after the results.", "structure": {"cell": {"a": 3.216, "c": 21.378}, "sites": [["Sc", "4e", 0, 0, 0.4094], ["Zr", "4e", 0, 0, 0.1968], ["Ag", "2a", 0, 0, 0]], "relaxed_in": "r²SCAN", "starting_structure": "a calculated one from the Alexandria database"}, "values": {"plasma_frequency_eV": 3.58, "rms_fermi_velocity_1e5_m_per_s": 2.76, "resistivity_times_mean_free_path_1e-16_ohm_m2": 12.0, "lowest_plasma_frequency_eV": 3.0, "highest_plasma_frequency_eV": 3.83, "resistivity_times_mean_free_path_along_best_axis_1e-16_ohm_m2": 10.6, "resistivity_times_mean_free_path_along_worst_axis_1e-16_ohm_m2": 16.2}, "ground_state": {"method": "r²SCAN", "program": "dft", "energy_above_hull_meV_per_atom": 48, "magnetic_order": "none", "kind_of_order_is_decided_in_this_method": false}, "notes_on_the_results": {"notes": ["The plasma frequency is 3.83 eV in the ab plane and 3.00 along c, with a root mean square of 3.58. On their own k-mesh, these sums have 1.42 states per eV and atom at the Fermi level.", "The resistivity times λ is 10.6 × 10⁻¹⁶ Ω m² in the ab plane and 16.2 along c, with a harmonic mean of 12.0.", "The remaining notes are on the crystal's structure and ground state.", "The magnetic order is undecided, since the lowest states are too close to rank with confidence."]}, "run_times": {"this_property": ["r²SCAN single point with band energies, 5 runs (5 atoms, 400 k-points): from 9 s (bands at 72 k-points) to 20 s (bands at 320 k-points) on 4 vCPUs (AMD EPYC), summing to 81 s.", "r²SCAN single point with band energies, 2 runs (5 atoms, 400 k-points): 7 s (bands at 456 k-points) and 12 s (bands at 1,223 k-points) on 16 vCPUs (AMD EPYC).", "BoltzTraP2, band interpolation and Boltzmann transport, 4 runs (5 atoms, 5 bands): from 4 s (72 irreducible k-points) to 12 s (1,223 irreducible k-points) on 4 vCPUs (AMD EPYC), summing to 25 s.", "Together these used 12 vCPU-minutes."]}}